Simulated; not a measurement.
{"formula": "Nb3Au", "space_group": "Pm-3n", "property": "orbital make-up of the electronic states", "method": {"name": "r²SCAN, with Löwdin's projections of the states", "program": "our DFT code", "known_error": "In our tests on 61 crystals, our DFT code and VASP agreed within 0.05 eV on a centre and 1 point on a share nine times in ten, but another choice of orbitals often changes a share by 10 to 60% of itself, and typically moves a centre by 0.1 eV, or by 0.3 for an early metal's d and 0.7 for a metal's p."}, "notes": ["Our DFT code projects the states on free atoms' orbitals, made orthogonal by Löwdin's method, and our own script averages over energy, so counts and shares are approximate.", "A shell's centre is the mean energy of the middle 80% of its filled states, over all its element's atoms, and its marks are the means around their 10% and 90% points. Its count includes its share of the bonds, so a formally empty shell has one too.", "Energies are from the Fermi level, and states are counted down to −12 eV, or −17 for Nb 4d. A shell may have gaps between its marks, so its centre is a mean and needn't be a level. Weight in a distant band can pull a mark far out, and the centre too.", "Densities of states are of both spins, and are converged to about 5%, except beside narrow peaks and in dips. Those at the Fermi level are averaged over about 0.1 eV, so beside a steep edge they take in its tail.", "The rest of the states lies in shells that aren't named, such as most elements' outer s, or in no orbital, as between the atoms. Most metals' empty p shells aren't projected on, so their neighbours' counts and shares take in part of that weight.", "These states are calculated without spin–orbit coupling, which would split Au 5d."], "caution": "The crystal's structure or ground state is in some doubt; see the notes after the results.", "structure": {"cell": {"a": 5.218}, "sites": [["Nb", "6c", 0.25, 0, 0.5], ["Au", "2a", 0, 0, 0]], "relaxed_in": "r²SCAN", "starting_structure": "a measured one from the Crystallography Open Database"}, "values": {"filled_shells": {"Nb 4d": {"electrons_per_atom": 4.3, "centre_eV": -2.08, "lower_mark_eV": -5.3, "upper_mark_eV": -0.4}, "Au 5d": {"electrons_per_atom": 9.4, "centre_eV": -5.71, "lower_mark_eV": -6.1, "upper_mark_eV": -4.1}}, "states_at_the_fermi_level_per_eV_per_atom": 1.39, "mean_states_per_eV_per_atom_in_ranges_from_the_fermi_level": {"−1.5 to 0 eV": 0.89, "−0.3 to 0 eV": 1.07, "0 to 0.3 eV": 1.36, "0 to 1.5 eV": 0.78}, "shares_at_the_fermi_level_percent": {"Nb 4d": 87, "Au 5d": 6, "the rest": 8}, "states_at_the_fermi_level_per_eV_per_atom_of_its_element": {"Nb 4d": 1.6, "Au 5d": 0.31}}, "ground_state": {"method": "r²SCAN", "program": "our DFT code", "energy_above_hull_meV_per_atom": 6, "magnetic_order": "ferromagnetic", "kind_of_order_is_decided_in_this_method": false}, "notes_on_the_results": {"notes": ["Within 1.5 eV of the Fermi level the density of states, per eV and atom and averaged over about 0.1 eV, is highest (1.45) at +0.05 eV. It stays above half of that from −0.28 to +0.72 eV. Within 1.5 eV of the Fermi level it is lowest (0.39) at +1.15 eV.", "The remaining notes are on the crystal's structure and ground state.", "The magnetic order is undecided, since the lowest states are too close to rank with confidence. DFT often gives a metal weak moments that the real one lacks, so this one's may not be real."]}, "run_times": {"this_property": ["Our DFT code, r²SCAN single point with density of states (8 atoms, 7×7×7 k-mesh, 13×13×13 k-mesh for the density of states, spin-polarised): 29 s on 16 vCPUs (Intel Xeon)."]}}